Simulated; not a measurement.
{"formula": "Mn3Si2Te6", "space_group": "P-31c", "property": "band gap", "method": {"name": "HSE06, without phonons or spin–orbit coupling, but for the values that name the coupling", "program": "dft", "known_error": "In our tests on eight chalcogenides of divalent manganese, HSE06 missed the measured gap by 0.3 eV on average, and was about 1 eV too narrow in the one oxide."}, "notes": ["The least direct gap is taken within one spin.", "HSE06's band edges were sought on its k-mesh, at points where the ground state's bands lie at or near their edges, and where its own levels pointed to a narrower gap. So a place that symmetry doesn't fix is usually taken from those bands, and is only rough.", "That is with the moments along c, and is only an estimate, since a magnet's band edges may be other states in the two methods.", "Coordinates of k are in the reciprocal axes of the conventional cell.", "The remaining notes are on the crystal's structure and ground state.", "r²SCAN+rVV10 can choose the wrong magnetic order, or give one to a crystal that really has none."], "caution": "The crystal's structure or ground state is in some doubt; see the notes after the results.", "structure": {"cell": {"a": 7.026, "c": 14.075}, "sites": [["Mn", "2c", "1/3", "2/3", 0.25], ["Mn", "4f", "1/3", "2/3", 0.0018], ["Si", "4e", 0, 0, 0.0824], ["Te", "12i", 0.0024, 0.347, 0.6281]], "relaxed_in": "r²SCAN+rVV10", "starting_structure": "a calculated one from the Open Quantum Materials Database"}, "values": {"band_gap_eV": 1.22, "gap_type": "between opposite spins", "valence_top_at": "Γ", "conduction_bottom_at": "K", "least_direct_gap_eV": 1.61, "least_direct_gap_at": "near k = (0.33, 0.33, 0.33)", "band_gap_with_spin_orbit_eV": 1.03}, "ground_state": {"method": "r²SCAN+rVV10", "program": "dft", "energy_above_hull_meV_per_atom": 3, "band_gap_eV": 0.61, "band_gap_with_spin_orbit_eV": 0.43, "magnetic_order": "ferrimagnetic"}, "notes_on_the_results": {"notes": ["The valence top is in the majority spin, and the conduction bottom in the other.", "The gap with spin–orbit coupling is HSE06's, less the 0.19 eV that the coupling takes from the gap in r²SCAN+rVV10 on this structure.", "The remaining notes are on the crystal's structure and ground state.", "In rougher runs, whose k-points may differ, another magnetic order has nearly the lowest one's energy, and a gap in r²SCAN+rVV10 that is about 0.4 eV wider.", "The ground state's band edges weren't searched for again with spin–orbit coupling, so its gap with that may be too wide."]}, "run_times": {"this_property": ["HSE06 single point with band energies (22 atoms, 18 k-points, bands at 5 k-points, spin-polarised): 78 s on 32 vCPUs (AMD EPYC)."]}}